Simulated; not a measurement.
{"formula": "Au4Al3Sn", "space_group": "Pmm2", "property": "relaxed structure and formation energy", "method": {"name": "r²SCAN", "program": "our DFT code", "known_error": "On alloys and other crystals with few anions or none in our tests, it missed measured formation enthalpies by 0.05 eV per atom and volumes by 1.5% on average. Its competing phases and elements may have used any of our builds. Put on one zero, their energies agreed within 0.13 meV per atom in nine of ten, but about one magnetic run in fifty ended in another state."}, "notes": ["The values with spin–orbit coupling rest on a further run, with no atom moved. All the others leave it out. In our tests on six compounds, our DFT code and VASP differed by 0.01 eV per atom on average in the coupling's effect on the formation energy.", "The hull is built from a list of measured and predicted phases of these elements, in the same method. Most of those were relaxed by a learned potential and then loosely by DFT, which in a few left the potential's cell as it was.", "In our tests the cohesive energies of 22 transition metals missed by 0.4 eV per atom on average, and a compound carries its elements' errors in proportion.", "The states at the Fermi level are averaged over about 0.1 eV.", "A label such as Au1 counts that element's sites, in the structure's order.", "The formation energy is relative to fcc Au, fcc Al and grey Sn.", "Our list of phases has no other structure of this formula, so none was compared.", "r²SCAN puts grey tin, the reference for Sn, about 0.1 eV per atom too far below white tin, the metal (against the real difference in Mehl et al., arXiv:2010.07168). So a metal's formation energy can be about 0.1 eV too high for each Sn atom, as our fit to measured intermetallics also finds, with a wide scatter. That changes its energy above the hull only where elemental Sn is a competing phase."], "structure": {"cell": {"a": 3.382, "b": 4.177, "c": 10.303}, "sites": [["Au", "1a", 0, 0, 0], ["Au", "1b", 0, 0.5, 0.1988], ["Au", "1c", 0.5, 0, 0.4858], ["Au", "1d", 0.5, 0.5, 0.6691], ["Al", "1a", 0, 0, 0.7231], ["Al", "1b", 0, 0.5, 0.4448], ["Al", "1c", 0.5, 0, 0.2391], ["Sn", "1d", 0.5, 0.5, 0.9308]], "relaxed_in": "r²SCAN", "before_relaxation": {"source": "a guess, made by putting other elements into another crystal's structure, and relaxing or resizing it with learned potentials", "space_group": "Pmm2", "cell": {"a": 3.359, "b": 4.163, "c": 10.515}, "sites": [["Au", "1a", 0, 0, 0], ["Au", "1b", 0, 0.5, 0.1924], ["Au", "1c", 0.5, 0, 0.4729], ["Au", "1d", 0.5, 0.5, 0.6603], ["Al", "1a", 0, 0, 0.7058], ["Al", "1b", 0, 0.5, 0.4341], ["Al", "1c", 0.5, 0, 0.2279], ["Sn", "1d", 0.5, 0.5, 0.9172]]}}, "values": {"formation_energy_eV_per_atom": -0.237, "energy_above_hull_meV_per_atom": 102, "cohesive_energy_eV_per_atom": 3.7, "band_gap_eV": 0.0, "states_at_fermi_level_per_eV_per_atom": 0.27, "unenhanced_sommerfeld_coefficient_mJ_per_K2_per_mol_of_atoms": 0.63, "density_g_per_cm3": 11.27, "volume_Å3_per_atom": 18.19, "magnetic_order": "none", "formation_energy_with_spin_orbit_eV_per_atom": -0.26, "band_gap_with_spin_orbit_eV": 0.0, "states_at_fermi_level_with_spin_orbit_per_eV_per_atom": 0.26, "dimensions_of_bonding": 3, "is_polar": true, "nearest_neighbours_Å": {"Au–Al": 2.53, "Au–Sn": 2.7}, "neighbours": {"Au1": "4 Sn at 2.78 Å, 3 Al (1 at 2.85 and 2 at 2.99 Å) and 2 Au at 2.92 Å", "Au2": "5 Al (1 at 2.53 and 4 at 2.72 Å), 2 Au at 2.92 Å and 2 Sn at 3.24 Å", "Au3": "7 Al (1 at 2.54, 4 at 2.72 and 2 at 2.97 Å) and 2 Au at 2.82 Å", "Au4": "1 Sn at 2.70 Å, 6 Al (4 at 2.74 and 2 at 2.86 Å) and 2 Au at 2.82 Å", "Al1": "7 Au (4 at 2.74, 1 at 2.85 and 2 at 2.97 Å), 2 Al at 3.38 Å and 4 Sn at 3.43 Å", "Al2": "7 Au (1 at 2.53, 4 at 2.72 and 2 at 2.86 Å)", "Al3": "7 Au (1 at 2.54, 4 at 2.72 and 2 at 2.99 Å)", "Sn": "7 Au (1 at 2.70, 4 at 2.78 and 2 at 3.24 Å), 2 Sn at 3.38 Å and 4 Al at 3.43 Å"}, "lowest_mixture_of_other_formulas": [{"formula": "Au7Al4", "space_group": "P2_1/m", "share_of_atoms": 0.412, "formation_energy_eV_per_atom": -0.349, "structure_is_from": "our own calculations"}, {"formula": "AuAl2", "space_group": "Fm-3m", "share_of_atoms": 0.338, "formation_energy_eV_per_atom": -0.483, "structure_is_from": "the Materials Project"}, {"formula": "AuSn", "space_group": "P6_3/mmc", "share_of_atoms": 0.25, "formation_energy_eV_per_atom": -0.13, "structure_is_from": "the Materials Project"}], "energy_above_that_mixture_meV_per_atom": 102}, "notes_on_the_results": {"notes": ["DFT reaches this structure both by itself and after a learned potential has taken the relaxation's first steps. No distortion of lower symmetry was looked for, except any that an order of spins or orbitals brings, so the crystal may be unstable against one.", "No lower state came from starting with parallel spins."]}, "run_times": {"relaxation_and_ground_state": ["The learned potential PET-MAD, first guess at the structure, which DFT may not use (8 atoms): 13 s on 4 vCPUs (AMD EPYC).", "Our DFT code, r²SCAN single point, 6 runs (8 atoms): from 14 s (60 k-points, spin-polarised) to 60 s (594 k-points) on 4 vCPUs (Intel Xeon), summing to 2.5 min.", "Our DFT code, r²SCAN relaxation, 3 runs (8 atoms): from 7 s (270 k-points, 5 steps) to 22 s (594 k-points, 6 steps) on 16 vCPUs, summing to 41 s.", "Our DFT code, r²SCAN relaxation (8 atoms, 100 k-points, 5 steps): 29 s on 4 vCPUs (Intel Xeon).", "Our DFT code, r²SCAN single point with band energies (8 atoms, 324 k-points, bands at 275 k-points): 18 s on 16 vCPUs (Intel Xeon).", "Our DFT code, r²SCAN single point with density of states (8 atoms, 120 k-points, 960-point k-mesh for the density of states): 32 s on 4 vCPUs (Intel Xeon).", "Our DFT code, r²SCAN+SOC single point with density of states (8 atoms, 120 k-points, 960-point k-mesh for the density of states): 16 s on 16 vCPUs (AMD EPYC).", "Together these used 35 vCPU-minutes."]}}